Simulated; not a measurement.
{"series": "Binding of C₆H₄N₃⁻, to give M(II) with 1 × benzotriazole, at a net charge of +1", "what_changes": "the element M", "about": "These values are gathered from the members' own records, and the series may have further members that aren't given here. A pair of members is compared in the methods that have both. The methods disagree on it if two put it in opposite orders, each by more than any stated margin, and it's otherwise too close to tell if one is within that margin. Signs are counted likewise. A percentage is null where the mean size is within the margin. Agreement between methods doesn't show that they're right.", "quantities": [{"quantity": "log₁₀ K of binding, with 12 outer waters", "methods_and_checks": ["Single points in def2-TZVPD and SMD water, with any CCSD(T) in a local approximation (DLPNO) and near its basis limit, on B3LYP-D4's structures and vibrations of the lowest forms that a learned potential proposed, at 25 °C. Any CCSD(T) has ωB97M-V's outer waters. All methods share their arrangements, which scatter by about 6 kJ/mol a solute, so small differences between members may be chance. Against 553 binding constants that were measured, or follow from measured constants, ωB97M-V's values with 12 outer waters were 2.5 powers of ten off on average (50% of their mean size), with a mean error of +1.8. The other methods' average misses were: PBE0-D3(BJ) 3.3, r²SCAN-D4 2.9, CCSD(T) 2.5 (on 131). Between like-charged cases that differ only in the ion or the ligand, the 2741 changes were off by 67% of their measured mean size, and 92% of the 1754 of a power of ten or more had the right sign. Within one oxidation state, the 2708 changes were off by 67% of their measured mean size, and 92% of the 1736 of a power of ten or more had the right sign. The check of ωB97M-V, whose marks were 2 powers of ten, 50% and 85%, was missed."], "members": [{"member": "Mn", "note": "[Mn(H₂O)₆]²⁺ + C₆H₄N₃⁻ ⇌ [Mn(C₆H₄N₃)(H₂O)₅]⁺ + H₂O. Its record lists a doubt.", "ωB97M-V": 1.6, "PBE0-D3(BJ)": 2.5, "r²SCAN-D4": 2.3}, {"member": "Fe", "note": "[Fe(H₂O)₆]²⁺ + C₆H₄N₃⁻ ⇌ [Fe(C₆H₄N₃)(H₂O)₅]⁺ + H₂O.", "ωB97M-V": 4.0, "PBE0-D3(BJ)": 4.8, "r²SCAN-D4": 5.0}, {"member": "Co", "note": "[Co(H₂O)₆]²⁺ + C₆H₄N₃⁻ ⇌ [Co(C₆H₄N₃)(H₂O)₅]⁺ + H₂O.", "ωB97M-V": 4.0, "PBE0-D3(BJ)": 4.9, "r²SCAN-D4": 4.5}, {"member": "Ni", "note": "[Ni(H₂O)₆]²⁺ + C₆H₄N₃⁻ ⇌ [Ni(C₆H₄N₃)(H₂O)₅]⁺ + H₂O.", "ωB97M-V": 7.9, "PBE0-D3(BJ)": 8.1, "r²SCAN-D4": 7.4}, {"member": "Cu", "note": "[Cu(H₂O)₆]²⁺ + C₆H₄N₃⁻ ⇌ [Cu(C₆H₄N₃)(H₂O)₄]⁺ + 2 H₂O.", "ωB97M-V": 6.2, "PBE0-D3(BJ)": 8.6, "r²SCAN-D4": 7.6}, {"member": "Zn", "note": "[Zn(H₂O)₆]²⁺ + C₆H₄N₃⁻ ⇌ [Zn(C₆H₄N₃)(H₂O)₅]⁺ + H₂O.", "ωB97M-V": 4.1, "PBE0-D3(BJ)": 4.1, "r²SCAN-D4": 3.9}, {"member": "Ru", "note": "[Ru(H₂O)₆]²⁺ + C₆H₄N₃⁻ ⇌ [Ru(C₆H₄N₃)(H₂O)₅]⁺ + H₂O. Its record lists a doubt.", "ωB97M-V": 11.6, "PBE0-D3(BJ)": 15.1, "r²SCAN-D4": 17.3}, {"member": "Pd", "note": "[Pd(H₂O)₄]²⁺ + C₆H₄N₃⁻ ⇌ [Pd(C₆H₄N₃)(H₂O)₃]⁺ + H₂O. Its record lists a doubt.", "ωB97M-V": 11.8, "PBE0-D3(BJ)": 13.0, "r²SCAN-D4": 12.9, "CCSD(T)": 13.9}, {"member": "Cd", "note": "[Cd(H₂O)₇]²⁺ + C₆H₄N₃⁻ ⇌ [Cd(C₆H₄N₃)(H₂O)₅]⁺ + 2 H₂O.", "ωB97M-V": 4.1, "PBE0-D3(BJ)": 5.3, "r²SCAN-D4": 3.5}, {"member": "Sn", "note": "[Sn(H₂O)₅]²⁺ + C₆H₄N₃⁻ ⇌ [Sn(C₆H₅N₃)(OH)(H₂O)₂]⁺ + 2 H₂O.", "ωB97M-V": 5.0, "PBE0-D3(BJ)": 4.8, "r²SCAN-D4": 5.1, "CCSD(T)": 6.1}, {"member": "Pt", "note": "[Pt(H₂O)₄]²⁺ + C₆H₄N₃⁻ ⇌ [Pt(C₆H₅N₃)(OH)(H₂O)₂]⁺ + H₂O.", "ωB97M-V": 14.1, "PBE0-D3(BJ)": 15.3, "r²SCAN-D4": 15.5, "CCSD(T)": 15.6}, {"member": "Hg", "note": "[Hg(H₂O)₆]²⁺ + C₆H₄N₃⁻ ⇌ [Hg(C₆H₅N₃)(OH)(H₂O)]⁺ + 4 H₂O.", "ωB97M-V": 8.4, "PBE0-D3(BJ)": 10.7, "r²SCAN-D4": 9.4}, {"member": "Pb", "note": "[Pb(H₂O)₆]²⁺ + C₆H₄N₃⁻ ⇌ [Pb(C₆H₄N₃)(H₂O)₄]⁺ + 2 H₂O. Its record lists a doubt.", "ωB97M-V": 3.1, "PBE0-D3(BJ)": 3.6, "r²SCAN-D4": 3.0}], "agreement": {"margin": 0.5, "all methods": {"on_each_member's_sign": {"agree": 13, "disagree": 0}, "on_each_pair's_order": {"agree": 63, "disagree": 1, "too_close_to_tell": 14}}, "PBE0-D3(BJ) against ωB97M-V": {"on_each_member's_sign": {"agree": 13, "disagree": 0}, "on_each_pair's_order": {"agree": 64, "disagree": 0, "too_close_to_tell": 14}, "mean_difference": 1.15, "mean_absolute_difference_as_percent_of_the_mean_size": 17.8, "mean_absolute_difference_in_changes_between_members_as_percent_of_their_mean_size": 26.7}, "r²SCAN-D4 against ωB97M-V": {"on_each_member's_sign": {"agree": 13, "disagree": 0}, "on_each_pair's_order": {"agree": 66, "disagree": 1, "too_close_to_tell": 11}, "mean_difference": 0.885, "mean_absolute_difference_as_percent_of_the_mean_size": 16.6, "mean_absolute_difference_in_changes_between_members_as_percent_of_their_mean_size": 34.7}, "CCSD(T) against ωB97M-V": {"on_each_member's_sign": {"agree": 3, "disagree": 0}, "on_each_pair's_order": {"agree": 3, "disagree": 0}, "mean_difference": 1.57, "mean_absolute_difference_as_percent_of_the_mean_size": 15.2, "mean_absolute_difference_in_changes_between_members_as_percent_of_their_mean_size": 11.0}}}, {"quantity": "log₁₀ K of binding, with no outer waters", "methods_and_checks": ["Single points in def2-TZVPD and SMD water, with any CCSD(T) in a local approximation (DLPNO) and near its basis limit, on B3LYP-D4's structures and vibrations of the lowest forms that a learned potential proposed, at 25 °C. Each species' form was chosen by ωB97M-V, allowing for outer waters, and so needn't be its lowest without them, or in another method. Against 553 binding constants that were measured, or follow from measured constants, ωB97M-V's values with no outer waters were 9.3 powers of ten off on average (185% of their mean size), with a mean error of +9.3. The other methods' average misses were: PBE0-D3(BJ) 10.0, r²SCAN-D4 10.1, LC-ωPBE-D3(BJ) 10.4, CCSD(T) 9.1 (on 188). Between like-charged cases that differ only in the ion or the ligand, the 2741 changes were off by 121% of their measured mean size, and 93% of the 1754 of a power of ten or more had the right sign. Within one oxidation state, the 2708 changes were off by 120% of their measured mean size, and 93% of the 1736 of a power of ten or more had the right sign. The check of ωB97M-V, whose marks were 2 powers of ten, 50% and 85%, was missed."], "members": [{"member": "Mn", "note": "[Mn(H₂O)₆]²⁺ + C₆H₄N₃⁻ ⇌ [Mn(C₆H₄N₃)(H₂O)₅]⁺ + H₂O. Its record lists a doubt.", "ωB97M-V": 5.6, "PBE0-D3(BJ)": 6.9, "r²SCAN-D4": 6.6, "LC-ωPBE-D3(BJ)": 6.7}, {"member": "Fe", "note": "[Fe(H₂O)₆]²⁺ + C₆H₄N₃⁻ ⇌ [Fe(C₆H₄N₃)(H₂O)₅]⁺ + H₂O.", "ωB97M-V": 5.7, "PBE0-D3(BJ)": 7.3, "r²SCAN-D4": 7.7, "LC-ωPBE-D3(BJ)": 7.2}, {"member": "Co", "note": "[Co(H₂O)₆]²⁺ + C₆H₄N₃⁻ ⇌ [Co(C₆H₄N₃)(H₂O)₅]⁺ + H₂O.", "ωB97M-V": 7.0, "PBE0-D3(BJ)": 8.4, "r²SCAN-D4": 8.5, "LC-ωPBE-D3(BJ)": 8.5}, {"member": "Ni", "note": "[Ni(H₂O)₆]²⁺ + C₆H₄N₃⁻ ⇌ [Ni(C₆H₄N₃)(H₂O)₅]⁺ + H₂O.", "ωB97M-V": 7.7, "PBE0-D3(BJ)": 9.0, "r²SCAN-D4": 8.6, "LC-ωPBE-D3(BJ)": 9.5}, {"member": "Cu", "note": "[Cu(H₂O)₆]²⁺ + C₆H₄N₃⁻ ⇌ [Cu(C₆H₄N₃)(H₂O)₄]⁺ + 2 H₂O.", "ωB97M-V": 11.1, "PBE0-D3(BJ)": 13.3, "r²SCAN-D4": 13.4, "LC-ωPBE-D3(BJ)": 14.4}, {"member": "Zn", "note": "[Zn(H₂O)₆]²⁺ + C₆H₄N₃⁻ ⇌ [Zn(C₆H₄N₃)(H₂O)₅]⁺ + H₂O.", "ωB97M-V": 6.4, "PBE0-D3(BJ)": 7.7, "r²SCAN-D4": 7.2, "LC-ωPBE-D3(BJ)": 7.7}, {"member": "Ru", "note": "[Ru(H₂O)₆]²⁺ + C₆H₄N₃⁻ ⇌ [Ru(C₆H₄N₃)(H₂O)₅]⁺ + H₂O. Its record lists a doubt.", "ωB97M-V": 15.1, "PBE0-D3(BJ)": 19.2, "r²SCAN-D4": 21.1, "LC-ωPBE-D3(BJ)": 17.2}, {"member": "Pd", "note": "[Pd(H₂O)₄]²⁺ + C₆H₄N₃⁻ ⇌ [Pd(C₆H₄N₃)(H₂O)₃]⁺ + H₂O. Its record lists a doubt.", "ωB97M-V": 20.3, "PBE0-D3(BJ)": 22.9, "r²SCAN-D4": 23.3, "LC-ωPBE-D3(BJ)": 22.3, "CCSD(T)": 22.4}, {"member": "Cd", "note": "[Cd(H₂O)₇]²⁺ + C₆H₄N₃⁻ ⇌ [Cd(C₆H₄N₃)(H₂O)₅]⁺ + 2 H₂O.", "ωB97M-V": 7.9, "PBE0-D3(BJ)": 10.0, "r²SCAN-D4": 7.8, "LC-ωPBE-D3(BJ)": 10.4}, {"member": "Sn", "note": "[Sn(H₂O)₅]²⁺ + C₆H₄N₃⁻ ⇌ [Sn(C₆H₅N₃)(OH)(H₂O)₂]⁺ + 2 H₂O.", "ωB97M-V": 10.4, "PBE0-D3(BJ)": 11.8, "r²SCAN-D4": 11.2, "LC-ωPBE-D3(BJ)": 13.2, "CCSD(T)": 11.5}, {"member": "Pt", "note": "[Pt(H₂O)₄]²⁺ + C₆H₄N₃⁻ ⇌ [Pt(C₆H₅N₃)(OH)(H₂O)₂]⁺ + H₂O.", "ωB97M-V": 24.4, "PBE0-D3(BJ)": 27.3, "r²SCAN-D4": 28.1, "LC-ωPBE-D3(BJ)": 27.0, "CCSD(T)": 25.9}, {"member": "Hg", "note": "[Hg(H₂O)₆]²⁺ + C₆H₄N₃⁻ ⇌ [Hg(C₆H₅N₃)(OH)(H₂O)₂]⁺ + 3 H₂O.", "ωB97M-V": 16.7, "PBE0-D3(BJ)": 20.7, "r²SCAN-D4": 18.7, "LC-ωPBE-D3(BJ)": 21.6, "CCSD(T)": 21.7}, {"member": "Pb", "note": "[Pb(H₂O)₆]²⁺ + C₆H₄N₃⁻ ⇌ [Pb(C₆H₄N₃)(H₂O)₅]⁺ + H₂O. Its record lists a doubt.", "ωB97M-V": 4.8, "PBE0-D3(BJ)": 6.3, "r²SCAN-D4": 6.1, "LC-ωPBE-D3(BJ)": 6.0}], "agreement": {"margin": 0.5, "all methods": {"on_each_member's_sign": {"agree": 13, "disagree": 0}, "on_each_pair's_order": {"agree": 70, "disagree": 3, "too_close_to_tell": 5}}, "PBE0-D3(BJ) against ωB97M-V": {"on_each_member's_sign": {"agree": 13, "disagree": 0}, "on_each_pair's_order": {"agree": 75, "disagree": 0, "too_close_to_tell": 3}, "mean_difference": 2.13, "mean_absolute_difference_as_percent_of_the_mean_size": 19.4, "mean_absolute_difference_in_changes_between_members_as_percent_of_their_mean_size": 15.6}, "r²SCAN-D4 against ωB97M-V": {"on_each_member's_sign": {"agree": 13, "disagree": 0}, "on_each_pair's_order": {"agree": 70, "disagree": 2, "too_close_to_tell": 6}, "mean_difference": 1.94, "mean_absolute_difference_as_percent_of_the_mean_size": 17.7, "mean_absolute_difference_in_changes_between_members_as_percent_of_their_mean_size": 24.5}, "LC-ωPBE-D3(BJ) against ωB97M-V": {"on_each_member's_sign": {"agree": 13, "disagree": 0}, "on_each_pair's_order": {"agree": 75, "disagree": 0, "too_close_to_tell": 3}, "mean_difference": 2.2, "mean_absolute_difference_as_percent_of_the_mean_size": 20.0, "mean_absolute_difference_in_changes_between_members_as_percent_of_their_mean_size": 16.5}, "CCSD(T) against ωB97M-V": {"on_each_member's_sign": {"agree": 4, "disagree": 0}, "on_each_pair's_order": {"agree": 6, "disagree": 0}, "mean_difference": 2.42, "mean_absolute_difference_as_percent_of_the_mean_size": 13.5, "mean_absolute_difference_in_changes_between_members_as_percent_of_their_mean_size": 27.0}}}, {"quantity": "the product's shortest bond from the centre to that ligand, in Å", "methods_and_checks": ["B3LYP-D4 in C-PCM water, with no outer waters. Each species' form was chosen by ωB97M-V, allowing for outer waters, and so needn't be its lowest without them, or in another method."], "members": [{"member": "Mn", "note": "In [Mn(C₆H₄N₃)(H₂O)₅]⁺.", "B3LYP-D4": 2.191}, {"member": "Fe", "note": "In [Fe(C₆H₄N₃)(H₂O)₅]⁺.", "B3LYP-D4": 2.137}, {"member": "Co", "note": "In [Co(C₆H₄N₃)(H₂O)₅]⁺.", "B3LYP-D4": 2.069}, {"member": "Ni", "note": "In [Ni(C₆H₄N₃)(H₂O)₅]⁺.", "B3LYP-D4": 2.04}, {"member": "Cu", "note": "In [Cu(C₆H₄N₃)(H₂O)₄]⁺.", "B3LYP-D4": 1.948}, {"member": "Zn", "note": "In [Zn(C₆H₄N₃)(H₂O)₅]⁺.", "B3LYP-D4": 2.065}, {"member": "Ru", "note": "In [Ru(C₆H₄N₃)(H₂O)₅]⁺.", "B3LYP-D4": 1.976}, {"member": "Pd", "note": "In [Pd(C₆H₄N₃)(H₂O)₃]⁺.", "B3LYP-D4": 1.953}, {"member": "Cd", "note": "In [Cd(C₆H₄N₃)(H₂O)₅]⁺.", "B3LYP-D4": 2.228}, {"member": "Sn", "note": "In [Sn(C₆H₅N₃)(OH)(H₂O)₂]⁺.", "B3LYP-D4": 2.452}, {"member": "Pt", "note": "In [Pt(C₆H₅N₃)(OH)(H₂O)₂]⁺.", "B3LYP-D4": 1.982}, {"member": "Hg", "note": "In [Hg(C₆H₅N₃)(OH)(H₂O)₂]⁺.", "B3LYP-D4": 2.088}, {"member": "Pb", "note": "In [Pb(C₆H₄N₃)(H₂O)₅]⁺.", "B3LYP-D4": 2.451}]}]}